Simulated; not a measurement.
{"formula": "Tl3La2ScTe6", "space_group": "C2/m", "property": "electric field gradients and quadrupole couplings", "method": {"name": "r²SCAN+rVV10", "program": "dft", "known_error": "In our tests on 74 crystals, 83 quadrupole couplings of various elements lay typically 10% from the measured ones, and within 25% four times in five, though small ones can be far off."}, "notes": ["The gradients are for atoms at rest. Vzz is the tensor's principal value of largest size. A coupling is the size of eQVzz/h, for the isotope's tabulated quadrupole moment Q (Stone, IAEA, INDC(NDS)-0833, 2021). A site's number counts its element's sites in the structure's order.", "Spin–orbit coupling is left out, which can move the gradients at and beside Tl and Te. In our tests it moved some heavy elements' by next to nothing, and Bi's in Bi₂Se₃ by over half.", "We haven't compared a gradient at Tl1 and Tl2 with measurement, so the known error doesn't cover it.", "The remaining notes are on the crystal's structure and ground state.", "Without spin–orbit coupling, a narrow gap in r²SCAN+rVV10 of a compound of Sb, Te, Hg or Tl can be too wide as well as too narrow.", "With spin–orbit coupling a gap in r²SCAN+rVV10 is usually too narrow, so it needn't be nearer the real one than the gap without."], "caution": "Some of these results are doubtful; see the notes after them.", "structure": {"cell": {"a": 7.814, "b": 13.5, "c": 8.432, "beta": 107.96}, "sites": [["Tl", "2a", 0, 0, 0], ["Tl", "4g", 0, 0.3265, 0], ["La", "4h", 0, 0.1656, 0.5], ["Sc", "2d", 0, 0.5, 0.5], ["Te", "4i", 0.2637, 0, 0.7234], ["Te", "8j", 0.227, 0.3446, 0.7156]], "relaxed_in": "r²SCAN+rVV10", "starting_structure": "a calculated one from the Alexandria database"}, "values": {"sites": {"Tl1": {"Vzz_1e21_V_per_m2": 7.93, "asymmetry": 0.69}, "Tl2": {"Vzz_1e21_V_per_m2": -4.86, "asymmetry": 0.08}, "La": {"Vzz_1e21_V_per_m2": 1.81, "asymmetry": 0.43, "isotope": "139La", "quadrupole_coupling_size_MHz": 9.03, "highest_NQR_line_MHz": 1.9}, "Sc": {"Vzz_1e21_V_per_m2": 0.67, "asymmetry": 0.88, "Vzz_axis": "at 77° to its shortest bond (to Te)", "isotope": "45Sc", "quadrupole_coupling_size_MHz": 3.57, "highest_NQR_line_MHz": 0.701}, "Te1": {"Vzz_1e21_V_per_m2": 6.45, "asymmetry": 0.35}, "Te2": {"Vzz_1e21_V_per_m2": 5.81, "asymmetry": 0.34}}}, "ground_state": {"method": "r²SCAN+rVV10", "program": "dft", "energy_above_hull_meV_per_atom": 16, "magnetic_order": "none"}, "notes_on_the_results": {"notes": ["Where the asymmetry is near 1, Vzz's sign and axis say little."]}, "run_times": {"this_property": ["r²SCAN+rVV10 single point with electric field gradients (12 atoms, 100 k-points): 14 s on 16 vCPUs (Intel Xeon)."]}}